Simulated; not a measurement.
{"formula": "NaLi3Ce2Se6", "space_group": "C2/m", "property": "band gap", "method": {"name": "HSE06, without phonons or spin–orbit coupling, but for the values that name the coupling", "program": "dft", "known_error": "In our three tests on gaps that end in an empty f level, HSE06 without spin–orbit coupling lay 0 to 1.1 eV above the measured optical gap."}, "notes": ["HSE06's band edges were sought on its k-mesh, at points where the ground state's bands lie at or near their edges, and where its own levels pointed to a narrower gap. So a place that symmetry doesn't fix is usually taken from those bands, and is only rough.", "The change that spin–orbit coupling makes to the gap is from HSE06 made self-consistent with it.", "Coordinates of k are in the reciprocal axes of the conventional cell.", "The remaining notes are on the crystal's structure and ground state.", "r²SCAN leaves the 4f electron of trivalent Ce at the Fermi level, which can make an insulator a metal. A partly filled 4f shell has several states in r²SCAN, and a calculation can end in one that is up to 0.1 eV per atom above the lowest."], "caution": "The crystal's structure or ground state is in some doubt; see the notes after the results.", "structure": {"cell": {"a": 17.294, "b": 4.173, "c": 8.097, "beta": 101.69}, "sites": [["Na", "2a", 0, 0, 0], ["Li", "2c", 0, 0, 0.5], ["Li", "4i", 0.3392, 0, 0.1654], ["Ce", "4i", 0.3421, 0, 0.6792], ["Se", "4i", 0.1687, 0, 0.5757], ["Se", "4i", 0.1741, 0, 0.0902], ["Se", "4i", 0.4986, 0, 0.2641]], "relaxed_in": "r²SCAN", "starting_structure": "a calculated one from the Alexandria database"}, "values": {"band_gap_eV": 1.44, "gap_type": "direct", "valence_top_at": "near k = (0, 0.5, 0)", "conduction_bottom_at": "near k = (0, 0.5, 0)", "least_direct_gap_eV": 1.44, "band_gap_with_spin_orbit_eV": 1.33, "least_direct_gap_with_spin_orbit_eV": 1.33}, "ground_state": {"method": "r²SCAN", "program": "dft", "energy_above_hull_meV_per_atom": 60, "band_gap_eV": 0.71, "magnetic_order": "none"}, "notes_on_the_results": {"notes": ["The valence bands are as high at the zone-boundary point k = (0.5, 0.5, 0), to within 0.01 eV.", "The conduction bands are as low at a point near k = (1.12, 0.37, −0.38), to within 0.01 eV.", "The remaining notes are on the crystal's structure and ground state.", "Its Ce comes out tetravalent, with no moment, which is doubtful in a compound without N, O, F or Cl: in our tests Ce was trivalent in all 30 such compounds that had a gap and a measured structure, though most of their formulas ask for that. So the real crystal, if it exists, may have moments on Ce, and then a narrower gap or none, whatever the method's usual error."]}, "run_times": {"this_property": ["HSE06 single point with band energies, 2 runs (12 atoms): 3.0 min (25 k-points, bands at 9 k-points) and 6.2 min (64 k-points, bands at 7 k-points) on 16 vCPUs (Intel Xeon).", "r²SCAN+SOC single point with band energies (12 atoms, 36 k-points, with a search for the band edges over many further k-points): 20 s on 16 vCPUs (Intel Xeon).", "HSE06+SOC single point with band energies (12 atoms, 25 k-points, bands at 3 k-points): 9.7 min on 32 vCPUs (Intel Xeon).", "Together these used 7.7 vCPU-hours."]}}